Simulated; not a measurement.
{"formula": "RbHg2RuBr8", "space_group": "P-1", "property": "effective masses", "method": {"name": "r²SCAN+rVV10 without spin–orbit coupling or phonons, as the bare bands' conductivity masses, averaged over each edge's carriers at 300 K", "program": "The DFT code and BoltzTraP2 26.3.1"}, "notes": ["A carrier's mass is the harmonic mean over directions.", "The distance to the next band is the least at one k-point, among the states within 0.1 eV of the edge.", "A density-of-states mass is that of one band with both spins which would hold as many carriers.", "Spin–orbit coupling on its heavy atoms can change the masses markedly.", "The moments are held in their order, which a real crystal may have lost at 300 K. Another order, even of nearly the same energy, can halve or double a heavy mass.", "Coordinates of k are in the reciprocal axes of the conventional cell.", "The remaining notes are on the crystal's structure and ground state.", "Without a U, the gap in r²SCAN+rVV10 of a compound with moments on an open d shell can be several times too narrow.", "The magnetic orders were compared without spin–orbit coupling, which is strong on Ru, and can change which is lowest.", "r²SCAN+rVV10 can choose the wrong magnetic order, or give one to a crystal that really has none."], "caution": "Some of these results are doubtful; see the notes after them.", "values": {"electron_mass_mₑ": 7.1, "electron_masses_by_direction_mₑ": {"at 3° from [1−11]": 3.9, "at 6° from [1−1−1]": 9.0, "at 16° from [110]": 17}, "electron_density_of_states_mass_mₑ": 3.8, "effective_density_of_conduction_states_at_300_K_per_cm3": 1.9e+20, "conduction_bottom_at": "zone-boundary point k = (0, 0.5, 0.5)", "distance_to_the_next_conduction_band_of_its_spin_eV": 0.89, "distance_to_the_conduction_bottom_of_the_other_spin_eV": 0.91, "hole_mass_mₑ": 3.3, "hole_masses_by_direction_mₑ": {"at 2° from a": 1.2, "at 4° from c": 21, "at 2° from the normal to the ac plane": 50}, "hole_density_of_states_mass_mₑ": 4.5, "effective_density_of_valence_states_at_300_K_per_cm3": 2.4e+20, "valence_top_at": "near k = (0.53, 0.25, 0.51)", "distance_to_the_next_valence_band_of_its_spin_eV": 0.25, "distance_to_the_valence_top_of_the_other_spin_eV": 0.26}, "structure": {"cell": {"a": 6.689, "b": 6.824, "c": 8.518, "alpha": 70.95, "beta": 84.34, "gamma": 83.74}, "sites": [["Rb", "1a", 0, 0, 0], ["Hg", "2i", 0.5032, 0.4196, 0.267], ["Ru", "1g", 0, 0.5, 0.5], ["Br", "2i", 0.0837, 0.5151, 0.7766], ["Br", "2i", 0.2926, 0.7082, 0.3669], ["Br", "2i", 0.2188, 0.1716, 0.5368], ["Br", "2i", 0.5001, 0.8048, 0.919]], "relaxed_in": "r²SCAN+rVV10", "starting_structure": "a calculated one from the Alexandria database"}, "ground_state": {"method": "r²SCAN+rVV10", "program": "dft", "energy_above_hull_meV_per_atom": 19, "magnetic_order": "ferromagnetic", "kind_of_order_is_decided_in_this_method": false}, "notes_on_the_results": {"notes": ["HSE06 puts the valence top at zone-boundary point k = (0.5, 0.5, 0.5), so the holes' masses may differ from these.", "The gap of these bands, 0.61 eV, is well under HSE06's, 1.89, so their edges may be other states than the real ones, or have other shapes.", "The remaining notes are on the crystal's structure and ground state.", "The crystal's relaxation moved far from the starting structure.", "The magnetic order is undecided, since the lowest states are too close to rank with confidence.", "The gap depends on the order: in r²SCAN+rVV10 and on the same k-points, another state, with opposed spins and no net moment, has a gap that is 0.06 eV wider."], "on_the_method": {"known_error": "We have no test on magnets or on bands as narrow as its electrons' and holes', whose masses depend strongly on the functional, and whose real carriers often hop as small polarons."}}, "run_times": {"this_property": ["r²SCAN+rVV10 single point with band energies, 6 runs (12 atoms, 120 k-points, spin-polarised): from 16 s (bands at 74 k-points) to 92 s (bands at 320 k-points) on 16 vCPUs, summing to 5.0 min.", "BoltzTraP2, band interpolation and Boltzmann transport (12 atoms, 4 bands, 606 irreducible k-points): 6 s on 4 vCPUs (AMD EPYC).", "Together these used 80 vCPU-minutes."]}}